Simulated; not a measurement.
{"formula": "Sc2Pd5Si3", "space_group": "Cmc2_1", "property": "plasma frequency and Fermi velocity", "method": {"name": "r²SCAN", "program": "The DFT code and BoltzTraP2 26.3.1", "known_error": "In our tests on 28 metals, its plasma frequencies missed the measured ones by 13% in the median and were mostly too high, most of all in the magnets Fe and FeSn, at 1.7 and 2.6 times the measured."}, "notes": ["BoltzTraP2 interpolated the bands from 312 irreducible k-points. The sums over the Fermi surface are at 300 K, without spin–orbit coupling. The plasma frequency is Drude's, unscreened. All electrons are taken to have one mean free path λ, which isn't calculated. Correlations that make electrons heavier are left out."], "structure": {"cell": {"a": 4.077, "b": 23.311, "c": 6.577}, "sites": [["Sc", "4a", 0, 0.0217, 0], ["Sc", "4a", 0, 0.3256, 0.0243], ["Pd", "4a", 0, 0.0948, 0.613], ["Pd", "4a", 0, 0.2011, 0.8396], ["Pd", "4a", 0, 0.2176, 0.2587], ["Pd", "4a", 0, 0.3759, 0.4954], ["Pd", "4a", 0, 0.4462, 0.8377], ["Si", "4a", 0, 0.1147, 0.2467], ["Si", "4a", 0, 0.2709, 0.5596], ["Si", "4a", 0, 0.4515, 0.2165]], "relaxed_in": "r²SCAN", "starting_structure": "a calculated one from the Alexandria database"}, "values": {"plasma_frequency_eV": 2.33, "rms_fermi_velocity_1e5_m_per_s": 2.66, "resistivity_times_mean_free_path_1e-16_ohm_m2": 25.8, "lowest_plasma_frequency_eV": 1.2, "highest_plasma_frequency_eV": 3.26, "resistivity_times_mean_free_path_along_best_axis_1e-16_ohm_m2": 13.6, "resistivity_times_mean_free_path_along_worst_axis_1e-16_ohm_m2": 83.8}, "ground_state": {"method": "r²SCAN", "program": "dft", "energy_above_hull_meV_per_atom": 56, "magnetic_order": "none"}, "notes_on_the_results": {"notes": ["The plasma frequency is 3.26 eV along a, 2.04 along c and 1.20 along b, with a root mean square of 2.33. On their own k-mesh, these sums have 0.46 states per eV and atom at the Fermi level.", "The resistivity times λ is 13.6 × 10⁻¹⁶ Ω m² along a, 32.3 along c and 83.8 along b, with a harmonic mean of 25.8."]}, "run_times": {"this_property": ["r²SCAN single point with band energies, 5 runs (20 atoms, 144 k-points): from 36 s (bands at 62 k-points) to 2.8 min (bands at 320 k-points) on 16 vCPUs (Intel Xeon), summing to 8.4 min.", "BoltzTraP2, band interpolation and Boltzmann transport, 3 runs (20 atoms, 12 bands): from 2 s (62 irreducible k-points) to 3 s (312 irreducible k-points) on 4 vCPUs (Intel Xeon), summing to 7 s.", "Together these used 2.2 vCPU-hours."]}}